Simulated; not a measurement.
{"formula": "VCo7", "space_group": "P-6m2", "property": "plasma frequency and Fermi velocity", "method": {"name": "r²SCAN", "program": "The DFT code and BoltzTraP2 26.3.1", "known_error": "In our tests on 28 metals, its plasma frequencies missed the measured ones by 13% in the median and were mostly too high, most of all in the magnets Fe and FeSn, at 1.7 and 2.6 times the measured."}, "notes": ["BoltzTraP2 interpolated the bands from 480 irreducible k-points. The sums over the Fermi surface are at 300 K, without spin–orbit coupling. The plasma frequency is Drude's, unscreened. All electrons are taken to have one mean free path λ, which isn't calculated. Correlations that make electrons heavier are left out.", "These are the figures of the magnetic order that is given, and can change much with that order.", "The remaining notes are on the crystal's structure and ground state.", "r²SCAN puts the magnetic metals Cr, Fe and Co too low in energy beside many of their compounds, so one that has been made can seem unstable, most of all where that element is among its competing phases.", "r²SCAN can give a metal moments that are too large, or that the real one lacks, and can choose the wrong order."], "values": {"plasma_frequency_eV": 4.42, "rms_fermi_velocity_1e5_m_per_s": 3.16, "resistivity_times_mean_free_path_1e-16_ohm_m2": 8.98, "lowest_plasma_frequency_eV": 3.88, "highest_plasma_frequency_eV": 5.34, "resistivity_times_mean_free_path_along_best_axis_1e-16_ohm_m2": 5.91, "resistivity_times_mean_free_path_along_worst_axis_1e-16_ohm_m2": 12.1, "spin_polarisation_of_current_percent": 2}, "structure": {"cell": {"a": 4.993, "c": 4.021}, "sites": [["V", "1a", 0, 0, 0], ["Co", "1d", "1/3", "2/3", 0.5], ["Co", "3j", 0.4995, 0.5005, 0], ["Co", "3k", 0.8299, 0.1701, 0.5]], "relaxed_in": "r²SCAN", "starting_structure": "a calculated one from the Alexandria database"}, "ground_state": {"method": "r²SCAN", "program": "dft", "energy_above_hull_meV_per_atom": 66, "magnetic_order": "ferrimagnetic"}, "notes_on_the_results": {"notes": ["The plasma frequency is 3.88 eV in the ab plane and 5.34 along c, with a root mean square of 4.42.", "The resistivity times λ is 12.1 × 10⁻¹⁶ Ω m² in the ab plane and 5.91 along c, with a harmonic mean of 8.98.", "The mean plasma frequency is 3.16 eV for the majority spin and 3.09 eV for the minority spin, which add in squares. In these sums the two spins have 0.17 and 0.65 states per eV and atom, with root-mean-square velocities of 4.97 and 2.48 × 10⁵ m/s. With one relaxation time, the current's spin polarisation is 2%, in favour of the majority spin."]}, "run_times": {"this_property": ["r²SCAN single point with band energies, 5 runs (8 atoms, 1,200 k-points, spin-polarised): from 14 s (bands at 98 k-points) to 33 s (bands at 320 k-points) on 16 vCPUs (AMD EPYC), summing to 2.2 min.", "BoltzTraP2, band interpolation and Boltzmann transport, 3 runs (8 atoms, 18 bands): from 12 s (98 irreducible k-points) to 14 s (189 irreducible k-points) on 4 vCPUs (AMD EPYC), summing to 39 s.", "Together these used 38 vCPU-minutes."]}}